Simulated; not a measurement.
{"formula": "Sr4Au3Al", "space_group": "Pmm2", "property": "electric field gradients and quadrupole couplings", "method": {"name": "r²SCAN", "program": "dft", "known_error": "These runs use's own PAW data, which differ from the ground state's."}, "notes": ["The gradients are for atoms at rest. Vzz is the tensor's principal value of largest size. A coupling is the size of eQVzz/h, for the isotope's tabulated quadrupole moment Q (Stone, IAEA, INDC(NDS)-0833, 2021). A site's number counts its element's sites in the structure's order.", "Spin–orbit coupling is left out, which can move the gradients at and beside Au. In our tests it moved some heavy elements' by next to nothing, and Bi's in Bi₂Se₃ by over half."], "caution": "Some of these results are doubtful; see the notes after them.", "structure": {"cell": {"a": 4.445, "b": 4.673, "c": 11.723}, "sites": [["Sr", "1a", 0, 0, 0], ["Sr", "1b", 0, 0.5, 0.2937], ["Sr", "1c", 0.5, 0, 0.5066], ["Sr", "1d", 0.5, 0.5, 0.7802], ["Au", "1a", 0, 0, 0.7188], ["Au", "1b", 0, 0.5, 0.5692], ["Au", "1c", 0.5, 0, 0.1987], ["Al", "1d", 0.5, 0.5, 0.0912]], "relaxed_in": "r²SCAN", "starting_structure": "a calculated one from the Alexandria database"}, "values": {"sites": {"Sr1": {"Vzz_1e21_V_per_m2": -1.01, "asymmetry": 0.14, "isotope": "87Sr", "quadrupole_coupling_size_MHz": 7.47, "highest_NQR_line_MHz": 1.24}, "Sr2": {"Vzz_1e21_V_per_m2": 1.74, "asymmetry": 0.79, "isotope": "87Sr", "quadrupole_coupling_size_MHz": 12.9, "highest_NQR_line_MHz": 2.03}, "Sr3": {"Vzz_1e21_V_per_m2": -2.19, "asymmetry": 0.8, "isotope": "87Sr", "quadrupole_coupling_size_MHz": 16.1, "highest_NQR_line_MHz": 2.54}, "Sr4": {"Vzz_1e21_V_per_m2": -1.33, "asymmetry": 0.92, "isotope": "87Sr", "quadrupole_coupling_size_MHz": 9.78, "highest_NQR_line_MHz": 1.51}, "Au1": {"Vzz_1e21_V_per_m2": 12.1, "asymmetry": 0.64, "Vzz_axis": "along a", "isotope": "197Au", "quadrupole_coupling_size_MHz": 160, "highest_NQR_line_MHz": 85.4}, "Au2": {"Vzz_1e21_V_per_m2": 11.5, "asymmetry": 0.86, "Vzz_axis": "along a", "isotope": "197Au", "quadrupole_coupling_size_MHz": 152, "highest_NQR_line_MHz": 85.2}, "Au3": {"Vzz_1e21_V_per_m2": -33.5, "asymmetry": 0.79, "Vzz_axis": "along b", "isotope": "197Au", "quadrupole_coupling_size_MHz": 444, "highest_NQR_line_MHz": 244}, "Al": {"Vzz_1e21_V_per_m2": 2.21, "asymmetry": 0.68, "isotope": "27Al", "quadrupole_coupling_size_MHz": 7.84, "highest_NQR_line_MHz": 2.18}}}, "ground_state": {"method": "r²SCAN", "program": "dft", "energy_above_hull_meV_per_atom": 39, "magnetic_order": "none"}, "notes_on_the_results": {"notes": ["By Löwdin's projections in the DFT code, Au1's d orbitals hold 9.72 electrons, and dxy + dx²−y² − (dxz + dyz)/2 − dz² is 0.00, with z along the axis of Vzz; Au2's d orbitals hold 9.71 electrons, and dxy + dx²−y² − (dxz + dyz)/2 − dz² is 0.00, with z along the axis of Vzz; Au3's d orbitals hold 9.64 electrons, and dxy + dx²−y² − (dxz + dyz)/2 − dz² is +0.05, with z along the axis of Vzz. These counts move charge from anions to cations, so they compare only between sites with like neighbours, and to about 0.03 electron. A positive imbalance makes Vzz more positive, but uneven p orbitals, which aren't counted, often outweigh it.", "The gradient at Au1, Au2 and Au3 is less sure than the known error says. Those of linear gold(I) were 11 to 38% too small, and those of square-planar gold(III) up to 1.9 mm/s off, most of all where the measured one is near zero.", "At Sr1, Sr2, Sr3, Sr4 and Al, a coarser mesh of k-points may change the gradient by up to a quarter, or by 0.04 × 10²¹ V/m² where it is small.", "Where the asymmetry is near 1, Vzz's sign and axis say little."]}, "run_times": {"this_property": ["r²SCAN single point with electric field gradients (8 atoms, 1,560 k-points): 2.3 min on 4 vCPUs (Intel Xeon).", "r²SCAN single point with electric field gradients on a coarser k-mesh as a check (8 atoms, 792 k-points): 51 s on 4 vCPUs (Intel Xeon).", "r²SCAN single point (8 atoms, 336 k-points): 47 s on 4 vCPUs (AMD EPYC).", "Together these used 16 vCPU-minutes."]}}